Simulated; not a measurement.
{"formula": "Ta5W4Zn", "space_group": "P4/mmm", "property": "orbital make-up of the electronic states", "method": {"name": "r²SCAN, with Löwdin's projections of the states", "program": "our DFT code", "known_error": "In our tests on 61 crystals, our DFT code and VASP agreed within 0.05 eV on a centre and 1 point on a share nine times in ten, but another choice of orbitals often changes a share by 10 to 60% of itself, and typically moves a centre by 0.1 eV, or by 0.3 for an early metal's d and 0.7 for a metal's p."}, "notes": ["Our DFT code projects the states on free atoms' orbitals, made orthogonal by Löwdin's method, and our own script averages over energy, so counts and shares are approximate.", "A shell's centre is the mean energy of the middle 80% of its filled states, over all its element's atoms, and its marks are the means around their 10% and 90% points. Its count includes its share of the bonds, so a formally empty shell has one too.", "In our tests against measurement (in arXiv:1505.05245 and arXiv:2007.11150), r²SCAN put the d states of Zn and Cd 1.6 to 3.2 eV too high.", "Energies are from the Fermi level, and states are counted down to −17 eV. A shell may have gaps between its marks, so its centre is a mean and needn't be a level. Weight in a distant band can pull a mark far out, and the centre too.", "Densities of states are of both spins, and are converged to about 5%, except beside narrow peaks and in dips. Those at the Fermi level are averaged over about 0.1 eV, so beside a steep edge they take in its tail.", "The rest of the states lies in shells that aren't named, such as most elements' outer s, or in no orbital, as between the atoms. Most metals' empty p shells aren't projected on, so their neighbours' counts and shares take in part of that weight.", "These states are calculated without spin–orbit coupling, which would split Ta 5d and W 5d."], "values": {"filled_shells": {"Ta 5d": {"electrons_per_atom": 4.1, "centre_eV": -2.19, "lower_mark_eV": -4.5, "upper_mark_eV": -0.5}, "W 5d": {"electrons_per_atom": 5.0, "centre_eV": -2.09, "lower_mark_eV": -4.2, "upper_mark_eV": -0.5}, "Zn 3d": {"electrons_per_atom": 9.9, "centre_eV": -7.3, "lower_mark_eV": -7.5, "upper_mark_eV": -7.0}}, "states_at_the_fermi_level_per_eV_per_atom": 0.65, "mean_states_per_eV_per_atom_in_ranges_from_the_fermi_level": {"−1.5 to 0 eV": 1.12, "−0.3 to 0 eV": 0.78, "0 to 0.3 eV": 0.48, "0 to 1.5 eV": 0.42}, "shares_at_the_fermi_level_percent": {"W 5d": 43, "Ta 5d": 40, "the rest": 17}, "states_at_the_fermi_level_per_eV_per_atom_of_its_element": {"Ta 5d": 0.52, "W 5d": 0.69, "Zn 3d": 0.021}}, "structure": {"cell": {"a": 3.25, "c": 15.749}, "sites": [["Ta", "1a", 0, 0, 0], ["Ta", "2g", 0, 0, 0.2039], ["Ta", "2g", 0, 0, 0.4029], ["W", "2h", 0.5, 0.5, 0.1015], ["W", "2h", 0.5, 0.5, 0.3066], ["Zn", "1d", 0.5, 0.5, 0.5]], "relaxed_in": "r²SCAN", "starting_structure": "a calculated one from the Alexandria database"}, "ground_state": {"method": "r²SCAN", "program": "our DFT code", "energy_above_hull_meV_per_atom": 39, "magnetic_order": "none"}, "notes_on_the_results": {"notes": ["Within 1.5 eV of the Fermi level the density of states, per eV and atom and averaged over about 0.1 eV, is highest (1.33) at −1.00 eV. It stays above half of that from −2.48 to −0.03 eV, which reaches beyond those 1.5 eV. Within 1.5 eV of the Fermi level it is lowest (0.29) at +0.45 eV."]}, "run_times": {"this_property": ["Our DFT code, r²SCAN single point with density of states (10 atoms, 363 k-points, 2,000-point k-mesh for the density of states): 20 s on 16 vCPUs (AMD EPYC)."]}}